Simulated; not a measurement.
{"formula": "SmAlO3", "space_group": "Pnma", "property": "Bader charges", "method": {"name": "r²SCAN, with Bader's analysis of the density", "program": "our DFT code", "known_error": "In our tests on ten compounds of lanthanides with 4f in the core, our DFT code's charge on the lanthanide was 0.03 to 0.08 e higher than VASP's, and no other element's differed by more."}, "notes": ["A Bader charge is not an oxidation state: in a salt it's usually smaller, and in an alloy it also counts how the atoms share the space.", "Our own script averages the atoms' charges, and gives any maximum of the density on a bond between two like atoms of a non-metal or metalloid to those atoms.", "The remaining notes are on the crystal's structure and ground state.", "Sm is calculated as trivalent, with its 4f electrons held in the core, so their moment and levels are left out. Its PAW file is pslibrary's, regenerated with an added f projector that was set by agreement with VASP.", "Sm's empty 4f level may really lie below the conduction band, and narrow the gap.", "The gap in r²SCAN is usually too narrow, unless a real 4f level lies inside it."], "values": {"mean_charges_e": {"Sm": 2.19, "Al": 2.59, "O": -1.6}, "mean_basin_volumes_Å3": {"Sm": 14.1, "Al": 3.1, "O": 11.7}}, "structure": {"cell": {"a": 5.291, "b": 7.47, "c": 5.283}, "sites": [["Sm", "4c", 0.0292, 0.25, 0.4927], ["Al", "4a", 0, 0, 0], ["O", "4c", 0.4896, 0.25, 0.568], ["O", "8d", 0.2229, 0.5364, 0.7237]], "relaxed_in": "r²SCAN", "starting_structure": "a measured one from the Crystallography Open Database"}, "ground_state": {"method": "r²SCAN", "program": "our DFT code", "energy_above_hull_meV_per_atom": 0, "magnetic_order_without_4f_moments": "none"}, "run_times": {"this_property": ["Our DFT code, r²SCAN single point with Bader charges (20 atoms, 200 k-points): 32 s on 4 vCPUs (AMD EPYC)."]}}